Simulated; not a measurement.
{"formula": "La11Co4Ge6", "space_group": "C2/m", "property": "relaxed structure and formation energy", "method": {"name": "r²SCAN", "program": "dft", "known_error": "On magnetic metals in our tests, it missed measured formation enthalpies by 0.08 eV per atom and volumes by 2% on average. Its competing phases and elements may have used any of our builds. Put on one zero, their energies agreed within 0.13 meV per atom in nine of ten, but about one magnetic run in fifty ended in another state."}, "notes": ["The hull is built from a list of measured and predicted phases of these elements, in the same method. Most of those were relaxed by a learned potential and then loosely by DFT, which in a few left the potential's cell as it was.", "In our tests the cohesive energies of 22 transition metals missed by 0.4 eV per atom on average, and a compound carries its elements' errors in proportion.", "The states at the Fermi level are averaged over about 0.1 eV.", "A label such as La1 counts that element's sites, in the structure's order.", "The formation energy is relative to double hcp La, ferromagnetic fcc Co (lower in r²SCAN than its usual form) and diamond Ge.", "Our list of phases has no other structure of this formula, so none was compared.", "r²SCAN puts the magnetic metals Cr, Fe and Co too low in energy beside many of their compounds, so one that has been made can seem unstable, most of all where that element is among its competing phases. In our tests, the formation energies of CoSb, Co₂P, Zr₂Co, HfCo₂, FeGe, FeSi and Cr₃Si lay about 0.1 to 0.2 eV per atom above measured ones, but those of Pt's alloys with Cr or Fe (CrPt₃, FePt, FePt₃ and Fe₃Pt) lay about as far below.", "r²SCAN can give a metal moments that are too large, or that the real one lacks, and can choose the wrong order."], "caution": "Some of these results are doubtful; see the notes after them.", "values": {"formation_energy_eV_per_atom": -0.635, "energy_above_hull_meV_per_atom": 34, "cohesive_energy_eV_per_atom": 4.7, "band_gap_eV": 0.0, "states_at_fermi_level_per_eV_per_atom": 0.47, "unenhanced_sommerfeld_coefficient_mJ_per_K2_per_mol_of_atoms": 1.1, "density_g_per_cm3": 6.54, "volume_Å3_per_atom": 26.61, "magnetic_order": "ferrimagnetic", "kind_of_order_is_decided_in_this_method": false, "net_moment_μB_per_formula_unit": 1.94, "dimensions_of_bonding": 3, "is_polar": false, "nearest_neighbours_Å": {"Co–Co": 2.29, "Co–Ge": 2.66, "La–Co": 2.8, "La–Ge": 3.12}, "neighbours": {"La1": "4 Ge at 3.12 Å and 8 La (4 at 3.65, 2 at 3.82 and 2 at 4.00 Å)", "La2": "1 Co at 2.98 Å, 5 Ge (2 at 3.14, 2 at 3.22 and 1 at 3.46 Å) and 5 La (4 at 3.87 and 1 at 4.00 Å)", "La3": "3 Co (1 at 2.80 and 2 at 3.20 Å), 4 Ge (2 at 3.24 and 2 at 3.25 Å) and 4 La (1 at 3.63, 1 at 3.82 and 2 at 3.88 Å)", "La4": "1 Co at 3.04 Å, 5 Ge (2 at 3.15, 2 at 3.18 and 1 at 3.22 Å) and 2 La at 3.91 Å", "La5": "3 Co (2 at 3.00 and 1 at 3.01 Å), 4 Ge (2 at 3.14, 1 at 3.46 and 1 at 3.90 Å) and 5 La (1 at 3.63, 2 at 3.65 and 2 at 3.87 Å)", "La6": "4 Co (2 at 3.01 and 2 at 3.04 Å), 4 Ge (2 at 3.19, 1 at 3.41 and 1 at 3.62 Å) and 7 La at 3.51 to 3.91 Å", "Co1": "1 Co at 2.29 Å, 2 Ge at 2.66 Å and 6 La (1 at 2.98, 2 at 3.01 and 3 at 3.04 Å)", "Co2": "2 Co at 2.43 Å (127° apart), 1 Ge at 2.72 Å and 6 La at 2.80 to 3.20 Å", "Ge1": "1 Co at 2.72 Å and 8 La at 3.14 to 3.62 Å", "Ge2": "2 Co at 2.66 Å (110° apart) and 7 La at 3.14 to 3.22 Å", "Ge3": "9 La (8 at 3.12 to 3.46 and 1 at 3.90 Å)"}, "lowest_mixture_of_other_formulas": [{"formula": "La4Ge3", "space_group": "I-43d", "share_of_atoms": 0.667, "formation_energy_eV_per_atom": -0.974, "structure_is_by_analogy": true}, {"formula": "LaCo", "space_group": "P6_3/mmc", "share_of_atoms": 0.238, "formation_energy_eV_per_atom": -0.07, "structure_is_from": "our own calculations"}, {"formula": "LaCo3", "space_group": "R-3m", "share_of_atoms": 0.095, "formation_energy_eV_per_atom": -0.036, "structure_is_from": "Alexandria"}], "energy_above_that_mixture_meV_per_atom": 34}, "structure": {"cell": {"a": 18.733, "b": 4.357, "c": 14.213, "beta": 105.57}, "sites": [["La", "2a", 0, 0, 0], ["La", "4i", 0.093, 0, 0.2883], ["La", "4i", 0.1415, 0, 0.8498], ["La", "4i", 0.215, 0, 0.6005], ["La", "4i", 0.3415, 0, 0.8979], ["La", "4i", 0.4522, 0, 0.3755], ["Co", "4i", 0.0546, 0, 0.4784], ["Co", "4i", 0.2431, 0, 0.0345], ["Ge", "4i", 0.261, 0, 0.2306], ["Ge", "4i", 0.3712, 0, 0.5466], ["Ge", "4i", 0.4873, 0, 0.1519]], "relaxed_in": "r²SCAN", "before_relaxation": {"source": "a guess, made by putting other elements into another crystal's structure, and relaxing or resizing it with learned potentials", "space_group": "C2/m", "cell": {"a": 18.652, "b": 4.383, "c": 14.187, "beta": 106.08}, "sites": [["La", "2a", 0, 0, 0], ["La", "4i", 0.0944, 0, 0.2859], ["La", "4i", 0.1405, 0, 0.8493], ["La", "4i", 0.2164, 0, 0.6023], ["La", "4i", 0.3414, 0, 0.8998], ["La", "4i", 0.4509, 0, 0.3733], ["Co", "4i", 0.0533, 0, 0.4782], ["Co", "4i", 0.2427, 0, 0.0356], ["Ge", "4i", 0.2613, 0, 0.2302], ["Ge", "4i", 0.3711, 0, 0.5473], ["Ge", "4i", 0.4883, 0, 0.1518]]}}, "notes_on_the_results": {"notes": ["DFT reaches this structure both by itself and after a learned potential has taken the relaxation's first steps. No distortion of lower symmetry was looked for, except any that an order of spins or orbitals brings, so the crystal may be unstable against one.", "The relaxed crystal is itself among the listed phases, one built by analogy.", "The magnetic order is undecided, since the lowest states are too close to rank with confidence."]}, "run_times": {"relaxation_and_ground_state": ["The learned potential PET-OMat, first guess at the structure, which DFT may not use (21 atoms): 10 s on 4 vCPUs (AMD EPYC).", "r²SCAN single point, 26 runs: from 13 s (21 atoms, 24 k-points, spin-polarised) to 4.3 min (84 atoms, 36 k-points, spin-polarised, light settings) on 16 vCPUs, summing to 36 min.", "r²SCAN relaxation, 2 runs (21 atoms, spin-polarised): 1.7 min (36 k-points, 5 steps) and 3.5 min (80 k-points, 8 steps) on 16 vCPUs (Intel Xeon).", "r²SCAN single point, 2 runs (21 atoms, 60 k-points, spin-polarised, light settings): 5.3 to 7.5 min each on 16 vCPUs (AMD EPYC).", "r²SCAN single point with band energies (21 atoms, 192 k-points, bands at 131 k-points, spin-polarised): 2.5 min on 16 vCPUs (AMD EPYC).", "Together these used 15 vCPU-hours."]}}